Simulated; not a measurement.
{"formula": "Sr3TiMo2O9", "space_group": "C2", "property": "orbital make-up of the electronic states", "method": {"name": "r²SCAN+U (U = 1.4 eV on Ti and 2.7 eV on Mo), with Löwdin's projections of the states", "program": "our DFT code", "known_error": "In our tests on eleven compounds of Cr to Ni, VASP's U, which acts on other orbitals than our DFT code's, gave the d states 1 to 9 points more of the valence edge, in one made the lowest empty state another band's, and moved the d states' centre up by up to 0.4 eV and the anion's p down by up to 0.6 in the five where those were compared, while another choice of orbitals often changes a share by 10 to 60% of itself."}, "notes": ["Our DFT code projects the states on free atoms' orbitals, made orthogonal by Löwdin's method, and our own script averages over energy, so counts and shares are approximate.", "A shell's centre is the mean energy of the middle 80% of its filled states, over all its element's atoms, and its marks are the means around their 10% and 90% points. Its count includes its share of the bonds, so a formally empty shell has one too.", "What a shell has below the lowest energy that is counted, as in the 2s bands of N, O and F, is left out, so its count can be short.", "Energies are from the valence-band top, and states are counted down to −12 eV. A shell may have gaps between its marks, so its centre is a mean and needn't be a level. Weight in a distant band can pull a mark far out, and the centre too.", "The U lowers the filled states of the shell that it acts on and raises the empty ones, so these figures depend on its size.", "The shares of the highest filled and the lowest empty state are means over any states that are degenerate with them. Those within 0.3 eV can differ, since a flatter band nearby can outweigh that state.", "The rest of the states lies in shells that aren't named, such as most elements' outer s, or in no orbital, as between the atoms. Most metals' empty p shells aren't projected on, so their neighbours' counts and shares take in part of that weight.", "The empty d shell of Sr is projected on for the shares, and not for the counts.", "The d shell of Sr is wide enough to take in part of the neighbours' states, so its weight in the filled states can be too high.", "The remaining notes are on the crystal's structure and ground state.", "The gap in r²SCAN+U may be too narrow, but a U on Mo or W can also open a gap in a crystal that is really a metal.", "r²SCAN+U can choose the wrong magnetic order, or give one to a crystal that really has none.", "With a U, an order of the d orbitals can distort a crystal far more than it really does."], "caution": "The crystal's structure or ground state is in some doubt; see the notes after the results.", "values": {"filled_shells": {"Ti 3d": {"electrons_per_atom": 2.0, "centre_eV": -4.93, "lower_mark_eV": -6.4, "upper_mark_eV": -2.2}, "Mo 4d": {"electrons_per_atom": 3.8, "centre_eV": -4.4, "lower_mark_eV": -6.7, "upper_mark_eV": -0.4}, "O 2p": {"electrons_per_atom": 5.1, "centre_eV": -4.16, "lower_mark_eV": -6.3, "upper_mark_eV": -2.3}}, "shares_within_0.3_eV_of_the_valence_band_top_percent": {"Mo 4d": 50, "O 2p": 44, "Sr 4d": 3, "Ti 3d": 1, "the rest": 3}, "shares_within_0.3_eV_of_the_conduction_band_bottom_percent": {"Mo 4d": 59, "O 2p": 22, "Ti 3d": 13, "Sr 4d": 3, "the rest": 3}, "shares_of_the_highest_filled_state_percent": {"Mo 4d": 50, "O 2p": 46, "Sr 4d": 2, "the rest": 3}, "shares_of_the_lowest_empty_state_percent": {"Mo 4d": 56, "O 2p": 19, "Ti 3d": 19, "Sr 4d": 4, "the rest": 3}}, "structure": {"cell": {"a": 9.69, "b": 5.657, "c": 6.905, "beta": 90.84}, "sites": [["Sr", "2a", 0, 0, 0], ["Sr", "4c", 0.1676, 0.4997, 0.6628], ["Ti", "2b", 0, 0.0013, 0.5], ["Mo", "4c", 0.1659, 0.4995, 0.1687], ["O", "2a", 0, 0.5075, 0], ["O", "4c", 0.0793, 0.2364, 0.336], ["O", "4c", 0.0807, 0.746, 0.3377], ["O", "4c", 0.1675, 0.9919, 0.6615], ["O", "4c", 0.2479, 0.2588, 0.9975]], "relaxed_in": "r²SCAN+U (U = 1.4 eV on Ti and 2.7 eV on Mo)", "starting_structure": "a guess, made by putting other elements into another crystal's structure, and relaxing or resizing it with learned potentials"}, "ground_state": {"method": "r²SCAN+U", "program": "our DFT code", "energy_above_hull_meV_per_atom": 9, "magnetic_order": "antiferromagnetic"}, "notes_on_the_results": {"notes": ["The remaining notes are on the crystal's structure and ground state.", "The crystal's relaxation began in space group P-3m1 with 15 atoms in the primitive cell, and didn't keep that symmetry.", "The electrons with a U may settle in several states, and this is the lowest that a search found in this cell."]}, "run_times": {"this_property": ["Our DFT code, r²SCAN+U single point with density of states, 2 runs (30 atoms, 5×5×5 k-mesh, 12×12×12 k-mesh for the density of states, spin-polarised): 8.4 to 9.7 min each on 16 vCPUs (AMD EPYC).", "Of these, the runs added for the analysis of the shells (methods run: r²SCAN+U) used 2.6 vCPU-hours.", "Of these, the runs added for the analysis of the band edges (methods run: r²SCAN+U) used 2.2 vCPU-hours.", "A calculation may also rest on runs that weren't added for it."]}}